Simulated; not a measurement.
{"formula": "Bi2ZnTiO6", "space_group": "Cm", "property": "effective masses", "method": {"name": "r²SCAN+rVV10 without spin–orbit coupling or phonons, as the bare bands' conductivity masses, averaged over each edge's carriers at 300 K", "program": "Our DFT code and BoltzTraP2 26.3.1", "known_error": "Without spin–orbit coupling, masses in compounds of Tl, Pb, Bi, Po or At can be far off, and in our tests on two lead chalcogenides were about four times the measured ones or more."}, "notes": ["A carrier's mass is the harmonic mean over directions.", "The distance to the next band is the least at one k-point, among the states within 0.1 eV of the edge.", "Spin–orbit coupling on its heavy atoms can change the masses markedly.", "Values are capped at 50 mₑ. A heavier mass is only rough, and the interpolation's noise can make it far too light.", "Coordinates of k are in the reciprocal axes of the conventional cell.", "The remaining notes are on the crystal's structure and ground state.", "The gap in r²SCAN+rVV10 is typically 20 to 30% too narrow, by our tests.", "With spin–orbit coupling a gap in r²SCAN+rVV10 is usually too narrow, so it needn't be nearer the real one than the gap without."], "values": {"electron_mass_mₑ": 0.5, "electron_masses_by_direction_mₑ": {"along b": 0.37, "at 19° from c": 0.52, "at 19° from the normal to the bc plane": 0.71}, "electron_density_of_states_mass_mₑ": 0.47, "effective_density_of_conduction_states_at_300_K_per_cm3": 8.2e+18, "conduction_bottom_at": "Γ", "distance_to_the_next_conduction_band_eV": 0.09, "hole_mass_mₑ": 1.2, "hole_masses_by_direction_mₑ": {"along b": 0.77, "along a": 0.83, "along c": "over 50"}, "hole_density_of_states_mass_mₑ": 2.3, "effective_density_of_valence_states_at_300_K_per_cm3": 9e+19, "valence_top_at": "zone-boundary point k = (1, 0, 0)", "distance_to_the_next_valence_band_eV": 1.42}, "structure": {"cell": {"a": 5.399, "b": 5.348, "c": 9.383, "beta": 90.9}, "sites": [["Bi", "2a", 0, 0, 0], ["Bi", "2a", 0.0687, 0, 0.534], ["Zn", "2a", 0.4972, 0, 0.7973], ["Ti", "2a", 0.4981, 0, 0.3105], ["O", "2a", 0.4568, 0, 0.5896], ["O", "2a", 0.4982, 0, 0.1291], ["O", "4b", 0.2289, 0.2408, 0.3674], ["O", "4b", 0.2452, 0.2496, 0.8741]], "relaxed_in": "r²SCAN+rVV10", "starting_structure": "a calculated one from the Materials Project"}, "ground_state": {"method": "r²SCAN+rVV10", "program": "our DFT code", "energy_above_hull_meV_per_atom": 41, "magnetic_order": "none"}, "notes_on_the_results": {"notes": ["Holes, whose edge lies at the zone-boundary point k = (1, 0, 0): 0.77 mₑ along b, 0.83 along a and 15000 along c, with a harmonic mean of 1.20. Their density-of-states mass, with all bands and valleys, is 2.34 mₑ. At the edge's own wavevector, the next band lies 1.43 eV lower. Among the states within 0.1 eV of the edge, that vertical distance falls to about 1.42 eV.", "The remaining notes are on the crystal's structure and ground state.", "Only estimates put some other structures of this formula higher, so one may still be lower. They rest partly on a stored DFT result in VASP's r²SCAN+rVV10, shifted by a fit to the scale of our DFT code's r²SCAN+rVV10, and partly on structures that a learned potential relaxed, and DFT didn't."]}, "run_times": {"this_property": ["Our DFT code, r²SCAN+rVV10 single point with band energies, 5 runs (10 atoms, 72 k-points): from 10 s (bands at 113 k-points) to 30 s (bands at 320 k-points) on 16 vCPUs, summing to 1.8 min.", "Our DFT code, r²SCAN+rVV10 single point with band energies (10 atoms, 72 k-points, bands at 1 k-point): 22 s on 4 vCPUs (Intel Xeon).", "BoltzTraP2, band interpolation and Boltzmann transport (10 atoms, 3 bands, 595 irreducible k-points): 7 s on 4 vCPUs (Intel Xeon).", "Together these used 31 vCPU-minutes."]}}